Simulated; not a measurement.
{"formula": "MoNi4", "space_group": "I4/m", "property": "surface energy and work function", "of": {"face": "(1 2 1)", "termination": "MoNi4, with MoNi4 at 2.06 Å beneath it as cut"}, "method": {"name": "r²SCAN on a slab", "program": "dft", "known_error": "In our r²SCAN tests, work functions were 0.2 eV too low on average and up to 0.7 (37 faces of 16 crystals), and five elements' mean surface energies within 21% of measurement; compounds' are untested."}, "notes": ["The slab has no spin, so any moment that Ni would take up at the face is left out.", "The surface stress is rough: in our test on one face of a metal, it went from 0.8 to 1.9 N/m with the mesh and the thickness.", "The cut breaks 32.7 Ni–Ni (2.50 to 2.54 Å) and 21.8 Mo–Ni (2.52 to 2.54 Å) bonds per nm², for the two new faces together.", "The slab is bare and stoichiometric. A learned potential (PET-OMat) chose its cut and starting positions, from which r²SCAN relaxed it. A reconstruction may have been missed, and no other thickness was tried."], "structure": {"cell": {"a": 5.673, "c": 3.52}, "sites": [["Mo", "2a", 0, 0, 0], ["Ni", "8h", 0.1988, 0.4008, 0]], "relaxed_in": "r²SCAN", "starting_structure": "a measured one from the Crystallography Open Database", "slab": {"atoms": 30, "thickness_A": 12.3, "surface_cell": {"a": 4.38, "b": 6.63, "gamma": 71.3}}}, "values": {"surface_energy_J_per_m2": 2.5, "work_function_eV": 5.04, "tensile_surface_stress_averaged_over_directions_N_per_m": 2.9, "outer_atoms_move_out_from_slab_middle_A": {"Ni": -0.03, "Mo": -0.09}}, "ground_state": {"method": "r²SCAN", "program": "dft", "energy_above_hull_meV_per_atom": 6, "magnetic_order": "none"}, "run_times": {"this_property": ["The learned potential PET-OMat, first guess at the structure, which DFT may not use (5 atoms): 12 s on 4 vCPUs (AMD EPYC).", "The learned potential PET-OMat, screening and relaxations of candidate slabs, 3 runs (at most 112 atoms): from 24 s (1 face) to 1.9 min (15 faces) on 16 vCPUs (AMD EPYC), summing to 2.8 min.", "r²SCAN relaxation in a fixed cell, 3 runs (cell with vacuum, 4 steps): from 2.9 min (20 atoms, 121 k-points) to 5.9 min (30 atoms, 54 k-points) on 16 vCPUs (AMD EPYC), summing to 14 min.", "r²SCAN single point, 4 runs: from 21 s (5 atoms, 4,352 k-points) to 61 s (30 atoms, 117 k-points, cell with vacuum) on 16 vCPUs (AMD EPYC), summing to 3.0 min.", "r²SCAN single point, 2 runs (5 atoms): 59 s (3,718 k-points) and 64 s (3,744 k-points) on 4 vCPUs (AMD EPYC).", "Together these used 5.3 vCPU-hours.", "These runs were for 3 cuts of its faces together."]}}